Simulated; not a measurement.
{"formula": "BiGa2OF7", "space_group": "Imm2", "property": "Pockels effect", "method": {"name": "r²SCAN perturbation theory for χ⁽²⁾, the Raman tensors, the Born charges and the vibrations at Γ, in a clamped cell at 0 K and at low optical frequency", "program": "The DFT code, with our own scripts for combining those by Veithen, Gonze and Ghosez's formula", "known_error": "In our tests on ten bulk crystals with gaps over 1.5 eV in r²SCAN, a main entry was typically 16% from the measured one and 0.6 to 1.3 times it, but three or four times off against films of AlN and GaN, and other entries were rougher."}, "notes": ["r is in Voigt's notation, with x, y and z along a, b and c. Symmetry gives the entries that aren't listed, and all change sign in the inverted crystal.", "Each largest value is over all polarisations of the light and directions of the field. The field's sense, which isn't given, is the one that makes r positive, and its parts' signs follow that.", "A field E changes the refractive index n by −n³rE/2.", "Where a cation has a lone pair, as Pb, Bi and Sn can, r²SCAN can greatly overstate the polar distortion, as it did in PbTiO₃ and Sn₂P₂S₆.", "The tests that give the known error had no compound of Bi.", "The values leave out spin–orbit coupling.", "The remaining notes are on the crystal's structure and ground state.", "With spin–orbit coupling a gap in r²SCAN is usually too narrow, so it needn't be nearer the real one than the gap without."], "values": {"largest_r_pm_per_V": 4.78, "largest_n3r_pm_per_V": 20.4, "largest_n3r_over_the_permittivity_along_the_field_pm_per_V": 2.84, "of_the_largest_r": {"light_polarised": "along c", "field": "along c", "electrons_part_pm_per_V": -0.06, "ions_part_pm_per_V": 4.84, "clamped_permittivity_along_the_field": 7.17, "vibrations_that_give_most": [{"frequency_cm-1": 138, "part_pm_per_V": 2.69, "kinetic_energy": "53% on F and 43% on Bi"}, {"frequency_cm-1": 328, "part_pm_per_V": 1.26, "kinetic_energy": "87% on F"}, {"frequency_cm-1": 418, "part_pm_per_V": 0.54, "kinetic_energy": "65% on F and 34% on Ga"}]}, "r_pm_per_V": {"r33": 4.78, "r42": 2.23, "r13": 2.01, "r23": 1.82, "r51": 0.66}, "electrons_parts_pm_per_V": {"r33": -0.06, "r42": 0.51, "r13": 0.59, "r23": 0.51, "r51": 0.56}, "ions_parts_pm_per_V": {"r33": 4.84, "r42": 1.72, "r13": 1.42, "r23": 1.32, "r51": 0.1}, "refractive_indices_for_light_polarised": {"along a": 1.584, "along b": 1.629, "along c": 1.622}}, "structure": {"cell": {"a": 5.9, "b": 7.218, "c": 7.317}, "sites": [["Bi", "2a", 0, 0, 0], ["Ga", "4c", 0.2466, 0, 0.4572], ["O", "2a", 0, 0, 0.2912], ["F", "2a", 0, 0, 0.6398], ["F", "2b", 0, 0.5, 0.1263], ["F", "2b", 0, 0.5, 0.7893], ["F", "8e", 0.2498, 0.2396, 0.9799]], "relaxed_in": "r²SCAN", "starting_structure": "a calculated one, made by putting other elements into a structure from the Materials Project or the Crystallography Open Database and relaxing it with the learned potential PET-OMat"}, "ground_state": {"method": "r²SCAN", "program": "dft", "energy_above_hull_meV_per_atom": 66, "magnetic_order": "none"}, "notes_on_the_results": {"notes": ["The electrons' response keeps r²SCAN's own gap, which is about 5.2 eV on its k-mesh, though a mesh can miss the band edges. The cell is clamped, as above its acoustic resonances, so the part that a piezoelectric strain adds is left out.", "The product n³r is largest for about the same light and field as r.", "The ratio of n³r to the clamped permittivity along the field is largest for about the same light and field as r.", "The remaining notes are on the crystal's structure and ground state.", "Without spin–orbit coupling, a wide gap in r²SCAN of an oxide of Bi is typically within about 10% of the measured edge of absorption."]}, "run_times": {"this_property": ["r²SCAN DFPT Raman tensors and χ⁽²⁾ with their ground state (11 atoms, 3×3×3 k-mesh, 5×5×5 k-mesh for the density and further k-points of its own for the field's response): 51 s on 16 vCPUs (Intel Xeon).", "r²SCAN DFPT Γ-point phonons, permittivity and Born charges with their ground state (11 atoms, 4×4×4 k-mesh, further k-points of its own for the field's response): 53 s on 16 vCPUs (Intel Xeon).", "Together these used 28 vCPU-minutes."]}}